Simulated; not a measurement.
{"formula": "AuAmBr6", "space_group": "C2/m", "property": "relaxed structure and formation energy", "method": {"name": "r²SCAN+rVV10", "program": "dft", "known_error": "On compounds of Pa to Cm in our tests, with or without rVV10, it missed over 50 measured formation enthalpies by 0.07 to 0.08 eV per atom and 147 volumes by 2.2% on average."}, "notes": ["DFT took every step of the relaxation. No distortion of lower symmetry was looked for, except any that an order of spins or orbitals brings, so the crystal may be unstable against one.", "The values with spin–orbit coupling rest on a further run, with no atom moved and the spins started along c. All the others leave it out. With Pa to Cm we haven't tested the coupling's effect on the formation energy against measurement, and it can differ much between functionals and between programs.", "The hull is built from a list of measured and predicted phases of these elements, in the same method. Most of those were relaxed by a learned potential and then loosely by DFT, which in a few left the potential's cell as it was.", "In our tests the cohesive energies of 22 transition metals missed by 0.4 eV per atom on average, and a compound carries its elements' errors in proportion.", "In our tests the cohesive energies of Th to Cm missed by up to 1 eV per atom.", "The density takes Am's mass number as 243.", "A label such as Br1 counts that element's sites, in the structure's order.", "Our list of phases has no other structure of this formula, so none was compared.", "Nearly all the compounds of Am from which the hull is built are copies of like elements' compounds, so a missing competing phase is likelier than usual.", "A partly filled 5f shell has several states in r²SCAN, and a calculation can end in one that is up to 0.1 eV per atom above the lowest, with another gap and another ranking of the magnetic orders. In our tests against measurement, r²SCAN bound trivalent americium too weakly, by about 0.8 eV for each Am atom, and tetravalent by 0.4. So it can make americium divalent where it really isn't.", "The moments on americium are the spins alone, without the orbital moment. In trivalent americium, the usual kind, the orbital moment cancels the spin, so americium may really have no moment.", "Americium has no stable isotope, so this crystal is radioactive.", "Its gap is called direct or indirect in the zone of the magnetic cell, which is twice as large as the crystal's primitive cell and folds its bands. r²SCAN puts the filled 5f levels of americium too high and the empty ones too low, so the real gap may be much wider than r²SCAN's, as it was by 1.5 to 2 eV in our tests of three dioxides.", "Its two gaps alone don't show whether spin–orbit coupling has inverted the bands.", "With spin–orbit coupling a gap in r²SCAN+rVV10 is usually too narrow, unless the bands are inverted, so it needn't be nearer the real one than the gap without.", "r²SCAN+rVV10 can choose the wrong magnetic order, or give one to a crystal that really has none."], "caution": "Some of these results are doubtful; see the notes after them.", "structure": {"cell": {"a": 7.167, "b": 10.725, "c": 7.243, "beta": 113}, "sites": [["Au", "2a", 0, 0, 0], ["Am", "2d", 0, 0.5, 0.5], ["Br", "4i", 0.2729, 0, 0.7273], ["Br", "8j", 0.2029, 0.1711, 0.2192]], "relaxed_in": "r²SCAN+rVV10", "before_relaxation": {"source": "a guess, made by putting other elements into a known structure and scaling its cell", "space_group": "C2/m", "cell": {"a": 7.206, "b": 13.01, "c": 7.199, "beta": 114.59}, "sites": [["Au", "2a", 0, 0, 0], ["Am", "2d", 0, 0.5, 0.5], ["Br", "4i", 0.2769, 0, 0.7244], ["Br", "8j", 0.2446, 0.1527, 0.2449]]}}, "values": {"formation_energy_eV_per_atom": -0.929, "energy_above_hull_meV_per_atom": 78, "cohesive_energy_eV_per_atom": 2.84, "band_gap_eV": 0.41, "gap_is_direct": false, "least_direct_gap_eV": 0.48, "density_g_per_cm3": 5.96, "volume_Å3_per_atom": 32.03, "magnetic_order": "antiferromagnetic", "kind_of_order_is_decided_in_this_method": true, "net_moment_μB_per_formula_unit": 0.0, "formation_energy_with_spin_orbit_eV_per_atom": -0.938, "band_gap_with_spin_orbit_eV": 0.24, "dimensions_of_bonding": 1, "is_polar": false, "nearest_neighbours_Å": {"Au–Br": 2.49, "Am–Br": 2.73}, "neighbours": {"Au": "6 Br (4 at 2.49 and 2 at 3.28 Å) [AuBr₄ square, angles 85 to 95°]", "Am": "6 Br (2 at 2.73 and 4 at 2.94 Å) [AmBr₆ octahedron, angles 77 to 103°]", "Br1": "1 Am at 2.73 Å and 1 Au at 3.28 Å", "Br2": "1 Au at 2.49 Å and 1 Am at 2.94 Å"}, "shortest_distances_of_other_pairs_Å": {"Au–Am": 3.98}, "lowest_mixture_of_other_formulas": [{"formula": "AmBr3", "space_group": "Cmcm", "share_of_atoms": 0.5, "formation_energy_eV_per_atom": -1.842, "structure_is_by_analogy": true}, {"formula": "AuBr3", "space_group": "P2_1/c", "share_of_atoms": 0.5, "formation_energy_eV_per_atom": -0.172, "structure_is_from": "the Materials Project"}], "energy_above_that_mixture_meV_per_atom": 78}, "notes_on_the_results": {"notes": ["The crystal's relaxation moved far from the starting structure.", "Through its 6 Br, Au shares edges with 2 Am, and corners with 2 Am. Through its 6 Br, Am shares edges with 2 Au, and corners with 2 Au.", "The strongest bonds, judged by their lengths, form chains, and the shortest contact between those is Au–Br at 3.28 Å.", "The formation energy is relative to fcc Au, double hcp Am (antiferromagnetic in r²SCAN+rVV10, unlike the real metal) and solid Br₂."]}, "run_times": {"relaxation_and_ground_state": ["r²SCAN+rVV10 single point, 5 runs (8 atoms, spin-polarised): from 31 s (48 k-points, light settings) to 2.0 min (36 k-points) on 4 vCPUs (Intel Xeon), summing to 5.8 min.", "r²SCAN+rVV10 single point, 9 runs (spin-polarised): from 23 s (16 atoms, 24 k-points, light settings) to 2.8 min (16 atoms, 32 k-points, light settings) on 16 vCPUs (Intel Xeon), summing to 7.0 min.", "r²SCAN+rVV10 relaxation, 5 runs (spin-polarised): from 66 s (8 atoms, 192 k-points, 3 steps) to 6.8 min (8 atoms, 120 k-points, 14 steps) on 16 vCPUs (Intel Xeon), summing to 12 min.", "r²SCAN+rVV10 single point with band energies, 4 runs (16 atoms, spin-polarised): from 32 s (24 k-points, bands at 11 k-points) to 93 s (96 k-points, bands at 35 k-points) on 16 vCPUs (Intel Xeon), summing to 4.5 min.", "r²SCAN+rVV10+SOC single point with band energies, 2 runs (16 atoms, 24 k-points): 2.5 min (bands at 11 k-points) and 37 min (with a search for the band edges over many further k-points) on 16 vCPUs (Intel Xeon).", "Together these used 17 vCPU-hours."]}}